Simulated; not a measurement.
{"formula": "La3GeC", "space_group": "Pmc2_1", "property": "relaxed structure and formation energy", "method": {"name": "r²SCAN", "program": "dft", "known_error": "On alloys and other crystals with few anions or none in our tests, it missed measured formation enthalpies by 0.05 eV per atom and volumes by 1.5% on average. Its competing phases and elements may have used any of our builds. Put on one zero, their energies agreed within 0.13 meV per atom in nine of ten, but about one magnetic run in fifty ended in another state."}, "notes": ["The hull is built from a list of measured and predicted phases of these elements, in the same method. Most of those were relaxed by a learned potential and then loosely by DFT, which in a few left the potential's cell as it was.", "The states at the Fermi level are averaged over about 0.1 eV.", "A label such as La1 counts that element's sites, in the structure's order."], "structure": {"cell": {"a": 5.248, "b": 7.172, "c": 7.164}, "sites": [["La", "2a", 0, 0.045, 0], ["La", "2a", 0, 0.4346, 0.39], ["La", "2b", 0.5, 0.2546, 0.7168], ["Ge", "2b", 0.5, 0.2323, 0.2148], ["C", "2a", 0, 0.2596, 0.7115]], "relaxed_in": "r²SCAN", "before_relaxation": {"source": "a calculated one from the Alexandria database", "space_group": "Pmc2_1", "cell": {"a": 5.24, "b": 7.174, "c": 7.18}, "sites": [["La", "2a", 0, 0.0455, 0], ["La", "2a", 0, 0.44, 0.3951], ["La", "2b", 0.5, 0.2534, 0.7132], ["Ge", "2b", 0.5, 0.2361, 0.2129], ["C", "2a", 0, 0.2571, 0.7123]]}}, "values": {"formation_energy_eV_per_atom": -0.502, "energy_above_hull_meV_per_atom": 90, "cohesive_energy_eV_per_atom": 5.16, "band_gap_eV": 0.0, "states_at_fermi_level_per_eV_per_atom": 0.68, "unenhanced_sommerfeld_coefficient_mJ_per_K2_per_mol_of_atoms": 1.6, "density_g_per_cm3": 6.18, "volume_Å3_per_atom": 26.96, "magnetic_order": "none", "dimensions_of_bonding": 3, "is_polar": true, "nearest_neighbours_Å": {"La–C": 2.54, "La–Ge": 3.25}, "neighbours": {"La1": "2 C at 2.58 and 2.66 Å (161° apart), 4 Ge (2 at 3.33 and 2 at 3.88 Å) and 9 La at 3.53 to 3.95 Å", "La2": "2 C at 2.54 and 2.62 Å (149° apart), 2 Ge at 3.25 Å and 9 La at 3.53 to 3.95 Å", "La3": "2 C at 2.62 Å (178° apart), 4 Ge at 3.49 to 3.68 Å and 8 La at 3.64 to 3.75 Å", "Ge": "10 La at 3.25 to 3.88 Å [2 more La at 4.24 Å]", "C": "6 La at 2.54 to 2.66 Å [CLa₆ octahedron, angles 84 to 96°]"}, "lowest_mixture_of_other_formulas": [{"formula": "La5Ge2C2", "space_group": "Pbam", "share_of_atoms": 0.654, "formation_energy_eV_per_atom": -0.655}, {"formula": "La7Ge3", "space_group": "P6_3mc", "share_of_atoms": 0.182, "formation_energy_eV_per_atom": -0.696, "structure_is_from": "Alexandria"}, {"formula": "La2C", "space_group": "R-3m", "share_of_atoms": 0.164, "formation_energy_eV_per_atom": -0.223, "structure_is_by_analogy": true}], "energy_above_that_mixture_meV_per_atom": 90}, "notes_on_the_results": {"notes": ["DFT reaches this structure both by itself and after a learned potential has taken the relaxation's first steps. No distortion of lower symmetry was looked for, except any that an order of spins or orbitals brings, so the crystal may be unstable against one.", "The formation energy is relative to double hcp La, diamond Ge and graphite.", "Another structure of this formula, one built by analogy with a form of La₃SnC, in space group Pm-3m, lies 24 meV per atom above the crystal.", "No lower state came from starting with parallel or opposed spins."]}, "run_times": {"relaxation_and_ground_state": ["The learned potential PET-MAD, first guess at the structure, which DFT may not use (10 atoms): 12 s on 4 vCPUs (AMD EPYC).", "r²SCAN single point, 10 runs (10 atoms): from 11 s (128 k-points, light settings) to 75 s (128 k-points, spin-polarised, light settings) on 4 vCPUs, summing to 7.5 min.", "r²SCAN single point, 3 runs (10 atoms, 128 k-points, spin-polarised, light settings): 20 to 26 s each on 16 vCPUs (Intel Xeon), summing to 67 s.", "r²SCAN relaxation (10 atoms, 160 k-points, 6 steps): 21 s on 16 vCPUs (Intel Xeon).", "r²SCAN relaxation (10 atoms, 54 k-points, 5 steps): 16 s on 4 vCPUs (AMD EPYC).", "r²SCAN single point with band energies (10 atoms, 160 k-points, bands at 174 k-points): 29 s on 16 vCPUs (Intel Xeon).", "Together these used 63 vCPU-minutes."]}}